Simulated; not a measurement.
{"formula": "Ti3Sn", "space_group": "Cmcm", "property": "a calculation that gave no result", "of": {"calculation": "the phonons' Boltzmann equation", "settings": {"functional": "r2SCAN", "temperature": 300, "grain": 100}}, "method": {"name": "the phonons' Boltzmann equation, for the crystal as relaxed in r²SCAN", "program": "dft"}, "notes": ["The remaining notes are on the crystal's structure and ground state.", "r²SCAN can give a metal moments that are too large, or that the real one lacks, and can choose the wrong order."], "caution": "The crystal's structure or ground state is in some doubt; see the notes after the results.", "structure": {"cell": {"a": 6.152, "b": 9.91, "c": 4.728}, "sites": [["Ti", "4c", 0, 0.1392, 0.25], ["Ti", "8g", 0.2408, 0.4086, 0.25], ["Sn", "4c", 0, 0.6675, 0.25]], "relaxed_in": "r²SCAN", "starting_structure": "a calculated one from the Materials Project"}, "ground_state": {"method": "r²SCAN", "program": "dft", "energy_above_hull_meV_per_atom": 0, "magnetic_order": "antiferromagnetic"}, "notes_on_the_results": {"notes": ["The conductivity isn't settled, since in 1 of the first 2 pairs of displaced supercells the electrons settled with other magnetic moments than the crystal's at rest. The supercells have other k-points and another smearing than the ground state, which can change a metal's moments too.", "The remaining notes are on the crystal's structure and ground state.", "The crystal's relaxation began in space group P6_3/mmc with 8 atoms in the primitive cell, and didn't keep that symmetry.", "Against the structure on which the magnetic orders were first compared, the lowest one's relaxation strains the crystal by up to 4.4% and shifts atoms by up to 0.26 Å."]}, "run_times": {"this_calculation": ["Drawing of randomly displaced supercells: 2 s on 4 vCPUs (AMD EPYC).", "r²SCAN single point, 4 runs (spin-polarised): from 3.4 min to 7.7 min (both of those: 48 atoms, 36 k-points) on 16 vCPUs (AMD EPYC), summing to 19 min.", "Together these used 5.1 vCPU-hours."]}}